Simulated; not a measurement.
{"film": "amorphous WO₃", "gas": "O₂", "method": "Plane-wave PAW DFT in VASP 6.6.1, at Γ, in fixed periodic cells with one neutral molecule or atom of the gas. The learned potential PET-MAD-S 1.6, with D3, proposed the sites and paths, and chose the optimiser's steps. It knows no spin, so it was shown N₂ in place of O₂. The search can therefore miss places where O₂ takes an electron from the film or reacts with it. Any structure here was then relaxed on r²SCAN+rVV10's own forces, with a cutoff of 400 eV and VASP's standard PAW datasets for most non-metals. Those settings also gave the vibrations, and leave multiple bonds such as N₂'s about 1% too long. Energies are single points at those structures, with more accurate datasets and a cutoff of 600 eV, in r²SCAN+rVV10, rev-vdW-DF2, PBE0-D3(BJ) and r²SCAN. The last lacks long-range dispersion, and any of them may prefer another site or path than the first's. O₂ is held in its triplet. Energies have no zero-point or thermal term, unless they say so.", "cells": "The film is modelled by 6 periodic cells, with no surface, which were chosen from 7 for a low energy and a wide gap. First the learned potential PET-MAD-S 1.6 quenched them from the melt at a median of about 70 K/ps, with springs to keep hot anions from pairing. r²SCAN, in an earlier build of our DFT code, then aged each by keeping whichever of over 100 local disturbances lowered it, and r²SCAN+rVV10 relaxed it to zero stress. The cells that are wide enough to use are open ones, with large voids and many terminal O. This case tried 3 of them, with their atoms relaxed again in VASP.", "check_against_measurements": "This case has no verdict of its own. r²SCAN+rVV10's medians, with zero-point energy, were compared with measurements by marks that were set beforehand. Plain, melt-quenched amorphous SiO₂ passes, against silica glass. For He, Ne, H₂, O₂, Ar and N₂ the barriers to diffusion are off by 0.11 eV (14%) on average, and the permeabilities, at 200 to 1,000 °C, by a factor of 5. With Kr too, the permeabilities' activation energies are off by 0.16 eV (19%). Ar's barriers are too high, and O₂'s and N₂'s too low. SiO₂ of ordinary density that was built by bond switching is too open: its permeabilities are about 30 times too high, and their activation energies just miss their mark of 25%. A looser set of four barriers to diffusion, whose real films may differ from these cells, is off by 44%, and misses its mark of 35%. He's in amorphous ZrSiO₄ is within 1%, and water's is too low by under 10% in SiO₂ and by about a quarter in porous SiCOH, but H₂'s in hydrogenated carbon is six times too high. Against membranes that probably have pores or defects, with no mark, the activation energies of He and H₂ in SiC:H are six to eight times too high, and in the most methylated SiCOH, He's is about 20% too high and CO₂'s a third of the measured one. So a deposited film may pass a gas far more easily than these cells do.", "known_errors": "These are of the barrier to permeation in r²SCAN+rVV10, with percentages of the values' mean size. A case's cells scatter by 0.42 eV (37%) on average, as a standard deviation, so a median of five is itself rough. In cells of 22 films, nearly all of light elements, eight k-points or single points in a second code (our DFT code) each moved it by under 0.01 eV (under 1%) on average. Relaxing at the final settings moved it by 0.02 eV (1%), mostly through one cell that fell by a fifth. In the learned potential, eight copies of the cell with one molecule lowered it by 0.04 eV (3%) on average, and by up to 0.12 eV, in the 20 that converged. A harder search from another seed gave the same value, to 0.03 eV, in 24 of 28 cells, a lower one in two, a higher one in one, and no path in one. ", "film_alone": {"atoms_in_a_cell": {"O": 81, "W": 27}, "density_g_per_cm3": 4.88, "median_gap_at_Γ_eV": {"r²SCAN+rVV10": 2.69, "rev-vdW-DF2": 2.37, "PBE0-D3(BJ)": 4.42, "r²SCAN": 2.69}}, "definitions": "A cell's path is the lowest that was found on which the gas can go on without end, in any one direction, through the periodic film. A window is a narrow place between two voids, and a top is a maximum of the energy along a path. The barrier to permeation is the highest top's energy minus the free gas's, and is negative where the whole path lies below that. The barrier to diffusion is that top's energy minus the cell's lowest site's, for a gas that has come to equilibrium among the sites. The gas has to stay whole, with no new covalent bond, though it may bind to a metal's ion, and H₂O, NH₃, HF and H₂ to any cation. Nothing here includes pinholes, cracks, grain boundaries, pores wider than a cell or transport after a reaction, any of which can carry far more in a real film. The potential searched the windows, dropping any hop in which the gas reacts, and it alone shows that a path joins up. DFT converged those of its tops that could be the highest, and their rivals, and then relaxed to both sides of the highest. A ring is a loop of the film's bonds at that top. The gas is followed in straight lines from the top to the minima on both sides, and may cross the smallest ring well before or after the top, which counts only if that ring is still whole. A larger ring is also named if one was found around the gas at the top. A top's lowest vibration is taken for the one along the path, and is left out. The gas's vibrations are harmonic, with the film held. One whose force constant is negative or under 0.05 eV/Å² is listed as soft, and is raised to that wherever it's used. The film's strain energy is that of its atoms as they stand, with the gas taken away, minus the relaxed film's. Two of the film's atoms count as bonded up to 0.33 Å beyond their covalent radii's sum, but not a metal to a metal, Si or Ge, nor two cations that only share an edge. A bond is listed as broken or made only if their distance also changes by more than 0.5 Å.", "cells_with_a_value": 3, "doubts": ["Some of these results are doubtful; see the notes after them."], "median_barrier_to_permeation_eV": {"r²SCAN+rVV10": -0.15, "rev-vdW-DF2": -0.13, "PBE0-D3(BJ)": -0.14, "r²SCAN": -0.04}, "methods_with_dispersion_agree_on_that": {"on_the_sign": true, "spread_eV": 0.02, "as_a_percent_of_r²SCAN+rVV10's": 13}, "median_barrier_to_diffusion_eV": {"r²SCAN+rVV10": 0.16, "rev-vdW-DF2": 0.11, "PBE0-D3(BJ)": 0.07, "r²SCAN": 0.06}, "r²SCAN+rVV10's_medians_with_the_gas's_zero-point_energy_eV": {"permeation": -0.14, "diffusion": 0.15}, "rough_permeability": {"about": "By transition-state theory at each cell's highest top alone: (kT/h) × (q_top/q_gas) × exp(−E/kT) × L²/(3V) ÷ RT. E is the barrier to permeation with no zero-point energy, L the path's repeat and V the cell's volume. q_top is the partition function of the gas's vibrations there, less the lowest, and q_gas the free ideal gas's in a unit volume, both from the bottoms of their wells. Every method takes r²SCAN+rVV10's vibrations. For a dilute gas, the flux through a film is this times the difference in pressure, divided by the thickness. It leaves out other paths and tops, tunnelling, the film's own motion and any change in the film on heating. It's therefore uncertain by a power of ten at best, and by many where the barrier is high, the film is cold or the cells differ.", "median_log10_of_mol_per_m_s_Pa": {"25 °C": {"r²SCAN+rVV10": -11.2, "rev-vdW-DF2": -11.9, "PBE0-D3(BJ)": -11.4, "r²SCAN": -13.1}, "200 °C": {"r²SCAN+rVV10": -11.9, "rev-vdW-DF2": -12.3, "PBE0-D3(BJ)": -12.0, "r²SCAN": -13.1}, "400 °C": {"r²SCAN+rVV10": -12.1, "rev-vdW-DF2": -12.4, "PBE0-D3(BJ)": -12.2, "r²SCAN": -13.0}}, "r²SCAN+rVV10's_in_each_cell": {"25 °C": [-10.8, -11.5, -11.2], "200 °C": [-11.5, -12.3, -11.9], "400 °C": [-11.8, -12.7, -12.1]}}, "by_cell": {"cell 1": {"search": "The potential tried 78 windows and relaxed 126 hops among 103 sites, in 42,401 force calls. The path repeats after 13.7 Å. DFT was run at 4 of its 12 tops, and at 12 of rival paths.", "highest_top": {"energy_above_the_free_gas_eV": {"r²SCAN+rVV10": -0.15, "rev-vdW-DF2": -0.13, "PBE0-D3(BJ)": -0.15, "r²SCAN": -0.04}, "r²SCAN+rVV10": {"it_is": "the highest of a few structures that were relaxed across the path, as no saddle converged near the proposed one", "zero-point_energy_above_the_free_gas's_eV": 0.01, "gas's_wavenumbers_per_cm": ["soft", "soft", 50, 70, 1640], "gas's_bonds_Å": [1.224], "nearest_contacts_Å": "O···O 3.06, O···O 3.31, O···O 3.46, O···O 3.49, O···O 3.76, O···W 3.98", "gas's_Bader_charge": 0.0, "gas's_share_of_its_free_spin": 1.0, "from_its_centre_to_the_untouched_film's_nearest_atom_Å": 2.99, "film's_largest_move_Å": "O 0.04", "film's_strain_energy_eV": 0.0, "film's_bonds_changed": "none", "gas's_atoms_from_its_centre_Å": "O 0.34 0.19 0.48; O -0.34 -0.19 -0.48", "film's_atoms_within_4_Å_of_that_centre": "O 1.42 1.97 -1.77; O -0.36 -1.57 -3.48"}}, "barrier_to_diffusion_eV": {"r²SCAN+rVV10": 0.16, "rev-vdW-DF2": 0.11, "PBE0-D3(BJ)": 0.07, "r²SCAN": 0.06}}, "cell 2": {"search": "The potential tried 77 windows and relaxed 91 hops among 84 sites, in 29,562 force calls. The path repeats after 11.4 Å. DFT was run at 7 of its 7 tops, and at 5 of rival paths.", "highest_top": {"energy_above_the_free_gas_eV": {"r²SCAN+rVV10": -0.18, "rev-vdW-DF2": -0.13, "PBE0-D3(BJ)": -0.14, "r²SCAN": -0.05}, "r²SCAN+rVV10": {"it_is": "the highest of a few structures that were relaxed across the path, as no saddle converged near the proposed one", "zero-point_energy_above_the_free_gas's_eV": 0.02, "gas's_wavenumbers_per_cm": [50, 60, 80, 110, 1640], "gas's_bonds_Å": [1.223], "nearest_contacts_Å": "O···O 2.92, O···O 2.94, O···O 3.02, O···O 3.13, O···O 3.46, O···W 3.75", "gas's_Bader_charge": 0.0, "gas's_share_of_its_free_spin": 0.99, "from_its_centre_to_the_untouched_film's_nearest_atom_Å": 2.88, "film's_largest_move_Å": "O 0.11", "film's_strain_energy_eV": 0.01, "film's_bonds_changed": "none", "gas's_atoms_from_its_centre_Å": "O 0.43 -0.44 0.00; O -0.43 0.44 0.00", "film's_atoms_within_4_Å_of_that_centre": "O -0.76 -0.26 -2.84; O -0.07 0.75 2.87; O 1.70 2.19 -1.24; O 2.41 -0.32 2.42; O 2.01 2.18 1.73; W 2.14 3.16 0.23; W 1.53 1.05 3.34"}}, "barrier_to_diffusion_eV": {"r²SCAN+rVV10": 0.11, "rev-vdW-DF2": 0.04, "PBE0-D3(BJ)": 0.01, "r²SCAN": 0.04}}, "cell 3": {"search": "The potential tried 74 windows and relaxed 121 hops among 72 sites, in 39,350 force calls. The path repeats after 19.4 Å. DFT was run at 5 of its 15 tops, and at 11 of rival paths.", "highest_top": {"energy_above_the_free_gas_eV": {"r²SCAN+rVV10": -0.15, "rev-vdW-DF2": -0.11, "PBE0-D3(BJ)": -0.14, "r²SCAN": -0.04}, "r²SCAN+rVV10": {"it_is": "the highest of a few structures that were relaxed across the path, as no saddle converged near the proposed one", "zero-point_energy_above_the_free_gas's_eV": 0.02, "gas's_wavenumbers_per_cm": ["soft", 50, 80, 100, 1650], "gas's_bonds_Å": [1.222], "nearest_contacts_Å": "O···O 2.95, O···O 3.03, O···O 3.05, O···O 3.19, O···W 3.61, O···O 3.81", "gas's_Bader_charge": 0.0, "gas's_share_of_its_free_spin": 0.99, "from_its_centre_to_the_untouched_film's_nearest_atom_Å": 2.83, "film's_largest_move_Å": "O 0.12", "film's_strain_energy_eV": 0.0, "film's_bonds_changed": "none", "gas's_atoms_from_its_centre_Å": "O 0.15 0.29 0.52; O -0.15 -0.29 -0.52", "film's_atoms_within_4_Å_of_that_centre": "O 2.28 1.09 -1.46; O -1.72 -1.84 1.58; O 1.47 2.55 2.08; O -1.45 1.63 2.93"}}, "barrier_to_diffusion_eV": {"r²SCAN+rVV10": 0.18, "rev-vdW-DF2": 0.15, "PBE0-D3(BJ)": 0.11, "r²SCAN": 0.11}, "the_step_across_that_top_in_r²SCAN+rVV10": {"gas's_move_Å": 0.3, "film's_largest_move_Å": 0.0, "top_above_the_minima_on_its_two_sides,_at_the_relaxations'_settings_eV": [0.08, 0.08]}}}, "notes_on_the_results": {"doubts": ["The relaxations from the two sides of cell 1's highest top ended in about the same place, so DFT hasn't shown what it joins.", "The search in cell 1 stopped at its limit, so a lower path is more likely to have been missed there.", "The relaxations from the two sides of cell 2's highest top ended in about the same place, so DFT hasn't shown what it joins.", "In cell 2, r²SCAN+rVV10 confirmed no saddle at 1 of the path's tops, and slid well aside and below the proposal there, so the value may be too low.", "Across cell 3's highest top the gas's centre moves only 0.3 Å, so there it only turns or shifts, and a lower path may avoid that.", "The search in cell 3 stopped at its limit, so a lower path is more likely to have been missed there."]}, "run_times": ["r²SCAN+rVV10 relaxation and vibrations of the free gas, in VASP (2 atoms): 442 s on 16 vCPUs (AMD EPYC).", "single points in r²SCAN+rVV10, then rev-vdW-DF2, then r²SCAN, then PBE0-D3(BJ), in VASP, 10 runs (2 to 110 atoms): 340 to 12,693 s each on 16 vCPUs (AMD EPYC, Intel Xeon).", "r²SCAN+rVV10 relaxation of the film alone, in VASP, 3 runs (108 atoms): 935 to 4,191 s each on 16 vCPUs (AMD EPYC, Intel Xeon).", "the search for sites and paths with the learned potential PET-MAD-S 1.6, 3 runs (110 atoms): 4,638 to 8,355 s each on 16 vCPUs (AMD EPYC, Intel Xeon).", "r²SCAN+rVV10 relaxation of the gas at a site, in VASP, 12 runs (110 atoms): 1,812 to 6,427 s each on 16 vCPUs (AMD EPYC, Intel Xeon).", "r²SCAN+rVV10 search for the saddle at a top, in VASP, 39 runs (110 atoms): 2,614 to 24,934 s each on 16 vCPUs (AMD EPYC, Intel Xeon).", "a search for the saddle at a top, in VASP, with no result as it passed its time limit, 5 runs: 28,804 s each on 16 vCPUs (AMD EPYC, Intel Xeon).", "r²SCAN+rVV10 search for the saddle at a top, in VASP, 5 runs (110 atoms): 8,392 to 23,074 s each on 32 vCPUs (AMD EPYC, Intel Xeon).", "r²SCAN+rVV10 relaxations from both sides of the highest top, in VASP, 3 runs (110 atoms): 8,581 to 10,014 s each on 16 vCPUs (AMD EPYC, Intel Xeon).", "single points in r²SCAN+rVV10, in VASP, 6 runs (108 atoms): 737 to 1,304 s each on 16 vCPUs (AMD EPYC, Intel Xeon).", "r²SCAN+rVV10 vibrations of the gas in the held film, in VASP, 6 runs (110 atoms): 2,618 to 4,856 s each on 16 vCPUs (AMD EPYC, Intel Xeon)."]}